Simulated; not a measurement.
{"formula": "La2CoC", "space_group": "Pmmn", "property": "altermagnetism and spin splitting", "method": {"name": "r²SCAN", "program": "dft", "known_error": "Its classing of a given order agreed with a second analysis for all 137 antiferromagnets in our tests, so it is as sure as the calculated order and structure."}, "notes": ["The remaining notes are on the crystal's structure and ground state.", "r²SCAN puts the magnetic metals Cr, Fe and Co too low in energy beside many of their compounds, so one that has been made can seem unstable, most of all where that element is among its competing phases."], "caution": "The crystal's structure or ground state is in some doubt; see the notes after the results.", "structure": {"origin_choice": 2, "cell": {"a": 3.66, "b": 5.461, "c": 9.248}, "sites": [["La", "2a", 0.25, 0.25, 0.1181], ["La", "2b", 0.25, 0.75, 0.4094], ["Co", "2a", 0.25, 0.25, 0.8396], ["C", "2b", 0.25, 0.75, 0.1364]], "relaxed_in": "r²SCAN", "starting_structure": "a calculated one from the Alexandria database"}, "values": {"is_altermagnet": false, "largest_spin_moment_within_a_sphere_μB": 0.52}, "ground_state": {"method": "r²SCAN", "program": "dft", "energy_above_hull_meV_per_atom": 76, "magnetic_order": "antiferromagnetic", "kind_of_order_is_decided_in_this_method": false}, "notes_on_the_results": {"notes": ["In the calculated order, spins are opposed in all of the Co–Co pairs at 3.66 Å and in half at 4.43 Å. The real crystal's pattern can be another.", "It isn't an altermagnet, since a translation takes one spin's atoms to the other's, which makes the two spins' bands the same at every k-point. None of the orders that were searched is one.", "The remaining notes are on the crystal's structure and ground state.", "Another structure of this formula, one from Alexandria in space group Immm, lies 71 meV per atom below the crystal.", "The magnetic order is undecided, since the lowest states are too close to rank with confidence. DFT often gives a metal weak moments that the real one lacks, so this one's may not be real.", "In its magnetic order, a distortion strains the crystal by up to 0.2%, which is averaged out in the structure that is given."]}}